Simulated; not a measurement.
{"formula": "Li2In2SiSe6", "space_group": "Cc", "property": "the band gap in LAK, TASK, mTASK or HLE17, semilocal stand-ins for a hybrid", "method": {"name": "a meta-GGA made for gaps, starting from the crystal as relaxed in r²SCAN+rVV10", "program": "VASP 6.6.1", "settings": {"functional": "TASK"}, "run_in": "TASK", "in_general": "Each meta-GGA is self-consistent on the ground state's structure and magnetic order, without spin–orbit coupling. In our tests against measured gaps, mean errors for s–p semiconductors and wide-gap insulators were: TASK +0.1 and −0.5 eV, mTASK +0.4 and +0.5, LAK −0.2 and −2.4, HLE17 −0.3 and −1.7, and r²SCAN −0.6 and −2.5. All were low for oxides with empty d shells, and TASK averaged −0.7 in oxides and fluorides. VASP gives the levels, and our own scripts find the band edges. Any check in GPAW calls Libxc through a wrapper of our own for LAK and HLE17, and makes some of its PAW files afresh."}, "structure": {"cell": {"a": 12.67, "b": 7.368, "c": 12.614, "beta": 109.92}, "sites": [["Li", "4a", 0, 0.1016, 0], ["Li", "4a", 0.2102, 0.3007, 0.6654], ["In", "4a", 0.0222, 0.4035, 0.3127], ["In", "4a", 0.3441, 0.0674, 0.0095], ["Si", "4a", 0.2749, 0.2328, 0.2516], ["Se", "4a", 0.0178, 0.2544, 0.4978], ["Se", "4a", 0.1979, 0.2638, 0.0627], ["Se", "4a", 0.2044, 0.0191, 0.8029], ["Se", "4a", 0.2305, 0.4795, 0.335], ["Se", "4a", 0.3959, 0.2364, 0.6222], ["Se", "4a", 0.4635, 0.2485, 0.3021]], "relaxed_in": "r²SCAN+rVV10", "starting_structure": "a measured one from the Crystallography Open Database"}, "values": {"band_gap_in_TASK_in_eV": 2.79, "excess_of_the_least_direct_gap_over_the_band_gap_in_TASK_in_eV": 0}, "notes_on_the_results": {"notes": ["Band gap in TASK, by VASP, on the structure that r²SCAN+rVV10 gave: 2.79 eV, direct, at Γ.", "Band gap in r²SCAN+rVV10 itself, by our DFT code in the ground state: 1.95 eV, direct, at Γ."]}, "run_times": {"this_calculation": ["VASP, TASK ground state and band-edge search (22 atoms, 24 k-points): 12 min on 16 vCPUs (AMD EPYC)."]}}